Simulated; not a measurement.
{"formula": "La3Cu4", "space_group": "Cmcm", "property": "relaxed structure and formation energy", "method": {"name": "r²SCAN", "program": "dft", "known_error": "On alloys and other crystals with few anions or none in our tests, it missed measured formation enthalpies by 0.05 eV per atom and volumes by 1.5% on average. Its competing phases and elements may have used any of our builds. Put on one zero, their energies agreed within 0.13 meV per atom in nine of ten, but about one magnetic run in fifty ended in another state."}, "notes": ["A learned potential took the relaxation's first steps, and DFT finished it. No distortion of lower symmetry was looked for, except any that an order of spins or orbitals brings, so the crystal may be unstable against one.", "The hull is built from a list of measured and predicted phases of these elements, in the same method. Most of those were relaxed by a learned potential and then loosely by DFT, which in a few left the potential's cell as it was.", "In our tests the cohesive energies of 22 transition metals missed by 0.4 eV per atom on average, and a compound carries its elements' errors in proportion.", "The states at the Fermi level are averaged over about 0.1 eV.", "A label such as La1 counts that element's sites, in the structure's order.", "The formation energy is relative to double hcp La and fcc Cu.", "Our list of phases has no other structure of this formula, so none was compared."], "structure": {"cell": {"a": 4.471, "b": 10.416, "c": 13.198}, "sites": [["La", "4c", 0, 0.0185, 0.25], ["La", "8f", 0, 0.2659, 0.5996], ["Cu", "4a", 0, 0, 0], ["Cu", "4c", 0, 0.3207, 0.25], ["Cu", "8f", 0, 0.4448, 0.0838]], "relaxed_in": "r²SCAN", "before_relaxation": {"source": "a calculated one from the Alexandria database", "space_group": "Cmcm", "cell": {"a": 4.456, "b": 10.414, "c": 13.496}, "sites": [["La", "4c", 0, 0.0124, 0.25], ["La", "8f", 0, 0.2719, 0.6009], ["Cu", "4a", 0, 0, 0], ["Cu", "4c", 0, 0.3128, 0.25], ["Cu", "8f", 0, 0.4399, 0.0851]]}}, "values": {"formation_energy_eV_per_atom": -0.138, "energy_above_hull_meV_per_atom": 38, "cohesive_energy_eV_per_atom": 4.05, "band_gap_eV": 0.0, "states_at_fermi_level_per_eV_per_atom": 0.82, "unenhanced_sommerfeld_coefficient_mJ_per_K2_per_mol_of_atoms": 1.93, "density_g_per_cm3": 7.25, "volume_Å3_per_atom": 21.95, "magnetic_order": "none", "dimensions_of_bonding": 3, "is_polar": false, "nearest_neighbours_Å": {"Cu–Cu": 2.49, "La–Cu": 3.02}, "neighbours": {"La1": "9 Cu at 3.04 to 3.31 Å and 6 La (2 at 3.57 and 4 at 3.74 Å)", "La2": "9 Cu (7 at 3.02 to 3.14 and 2 at 3.56 Å) and 6 La at 3.47 to 3.97 Å", "Cu1": "4 Cu at 2.56 Å and 8 La (2 at 3.07, 2 at 3.31 and 4 at 3.56 Å) [icosahedron]", "Cu2": "2 Cu at 2.55 Å (119° apart) and 7 La (2 at 3.04, 4 at 3.12 and 1 at 3.15 Å)", "Cu3": "4 Cu (1 at 2.49, 1 at 2.55 and 2 at 2.56 Å) and 6 La at 3.02 to 3.22 Å"}, "lowest_mixture_of_other_formulas": [{"formula": "LaCu", "space_group": "Pnma", "share_of_atoms": 0.571, "formation_energy_eV_per_atom": -0.162, "structure_is_from": "the Materials Project"}, {"formula": "LaCu2", "space_group": "P6/mmm", "share_of_atoms": 0.429, "formation_energy_eV_per_atom": -0.195, "structure_is_from": "the Materials Project"}], "energy_above_that_mixture_meV_per_atom": 38}, "notes_on_the_results": {"notes": ["No lower state came from starting with parallel or opposed spins."]}, "run_times": {"relaxation_and_ground_state": ["The learned potential PET-MAD, first guess at the structure, which DFT may not use (14 atoms): 13 s on 4 vCPUs (Intel Xeon).", "r²SCAN single point, 15 runs: from 18 s (14 atoms, 120 k-points, light settings) to 3.3 min (28 atoms, 60 k-points, spin-polarised, light settings) on 4 vCPUs, summing to 19 min.", "r²SCAN single point (28 atoms, 60 k-points, spin-polarised, light settings): 34 s on 16 vCPUs (AMD EPYC).", "r²SCAN relaxation (14 atoms, 180 k-points, 6 steps): 84 s on 4 vCPUs (Intel Xeon 6975P-C).", "r²SCAN single point with band energies (14 atoms, 180 k-points, bands at 147 k-points): 58 s on 4 vCPUs (Intel Xeon 6975P-C).", "Together these used 94 vCPU-minutes."]}}